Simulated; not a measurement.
{"formula": "C36H38N4O2", "space_group": "C2", "property": "Bader charges", "method": {"name": "r²SCAN+rVV10, with Bader's analysis of the density", "program": "our DFT code", "known_error": "In our tests on over 100 crystals, our DFT code's and VASP's mean charges of an element differed by 0.01 e in the median, and by about 0.3 e at most, in perchlorates, where our DFT code's match a calculation with all the electrons."}, "notes": ["Sites are numbered by element in the order of the structure's list, and are given only where an element's atoms differ by 0.05 e or more.", "A Bader charge is not an oxidation state: in a salt it's usually smaller, and in an alloy it also counts how the atoms share the space.", "Our own script averages the atoms' charges, and gives any maximum of the density on a bond between two like atoms of a non-metal or metalloid to those atoms.", "The remaining notes are on the crystal's structure and ground state.", "In a crystal of molecules, the gap in r²SCAN+rVV10 was typically 35 to 45% narrower than by G₀W₀ in our tests."], "structure": {"cell": {"a": 16.207, "b": 9.35, "c": 10.056, "beta": 110.35}, "sites": [["C", "4c", 0.0127, 0, 0.2567], ["C", "4c", 0.0247, 0.1474, 0.2806], ["C", "4c", 0.0487, 0.5756, 0.0214], ["C", "4c", 0.0518, 0.9252, 0.6983], ["C", "4c", 0.0612, 0.9267, 0.1834], ["C", "4c", 0.0802, 0.2245, 0.2296], ["C", "4c", 0.0942, 0.471, 0.9764], ["C", "4c", 0.0967, 0.6885, 0.1072], ["C", "4c", 0.104, 0.5023, 0.6234], ["C", "4c", 0.1147, 0.008, 0.1282], ["C", "4c", 0.1205, 0.6407, 0.5564], ["C", "4c", 0.1231, 0.1538, 0.1499], ["C", "4c", 0.1435, 0.7634, 0.664], ["C", "4c", 0.1568, 0.9083, 0.6012], ["C", "4c", 0.185, 0.4791, 0.01], ["C", "4c", 0.1878, 0.6962, 0.1405], ["C", "4c", 0.1936, 0.6181, 0.4959], ["C", "4c", 0.2314, 0.5931, 0.0904], ["H", "4c", 0.0114, 0.2001, 0.6608], ["H", "4c", -0.0022, 0.7425, 0.1858], ["H", "4c", 0.0499, 0.5129, 0.6636], ["H", "4c", 0.0576, 0.3832, 0.9125], ["H", "4c", 0.0605, 0.672, 0.4696], ["H", "4c", 0.0888, 0.3387, 0.248], ["H", "4c", 0.0892, 0.4146, 0.5468], ["H", "4c", 0.1402, 0.9057, 0.4863], ["H", "4c", 0.1472, 0.9556, 0.064], ["H", "4c", 0.1629, 0.4732, 0.713], ["H", "4c", 0.1632, 0.2138, 0.1032], ["H", "4c", 0.1733, 0.5379, 0.4119], ["H", "4c", 0.2025, 0.7324, 0.7528], ["H", "4c", 0.2096, 0.7153, 0.4496], ["H", "4c", 0.2224, 0.9528, 0.6511], ["H", "4c", 0.1978, 0.1001, 0.8812], ["H", "4c", 0.2192, 0.3967, 0.9735], ["H", "4c", 0.2248, 0.7801, 0.2102], ["H", "4c", 0.2538, 0.5805, 0.578], ["O", "4c", 0.0952, 0.0044, 0.6308], ["N", "4c", 0.0506, 0.7824, 0.1632], ["N", "4c", 0.0733, 0.7927, 0.7207]], "relaxed_in": "r²SCAN+rVV10", "starting_structure": "a measured one from the Crystallography Open Database"}, "values": {"mean_charges_e": {"C": 0.15, "H": 0.06, "O": -1.12, "N": -1.31}, "charges_of_unlike_sites_e": {"C1": 0.0, "C2": -0.03, "C3": -0.01, "C4": 1.26, "C5": 0.48, "C6": -0.03, "C7": -0.03, "C8": 0.43, "C9": -0.02, "C10": -0.03, "C11": 0.06, "C12": -0.03, "C13": 0.36, "C14": 0.42, "C15": -0.04, "C16": -0.03, "C17": -0.02, "C18": -0.04, "H1": 0.07, "H2": 0.5, "H3": 0.01, "H4": 0.06, "H5": 0.01, "H6": 0.04, "H7": 0.0, "H8": 0.04, "H9": 0.05, "H10": 0.0, "H11": 0.05, "H12": 0.0, "H13": 0.02, "H14": 0.0, "H15": 0.05, "H16": 0.05, "H17": 0.04, "H18": 0.05, "H19": 0.01, "N1": -1.36, "N2": -1.25}, "mean_basin_volumes_Å3": {"C": 9.8, "H": 6.7, "O": 14.2, "N": 14.1}}, "ground_state": {"method": "r²SCAN+rVV10", "program": "our DFT code", "energy_above_hull_meV_per_atom": 158, "magnetic_order": "none"}, "notes_on_the_results": {"notes": ["The basins leave out 3% of the cell, where the density is under 0.001 electrons per bohr³.", "The remaining notes are on the crystal's structure and ground state.", "Its volume ends 7% smaller than in the measured structure from which it began. The calculation leaves out thermal and zero-point expansion."]}, "run_times": {"this_property": ["Our DFT code, r²SCAN+rVV10 single point with Bader charges (80 atoms, 60 k-points): 44 s on 16 vCPUs (AMD EPYC)."]}}